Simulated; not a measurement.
{"formula": "CaWO4", "space_group": "I4_1/a", "property": "point defect", "of": {"defect": "Li on Ca's site"}, "method": {"name": "HSE06 supercell at one k-point, with the atoms held where r²SCAN left them after a search in PBEsol, and corrected for its size", "program": "VASP 6.6.1, with our DFT code for the band gap and the permittivities, and pydefect 0.10.1 for the correction", "known_error": "Only two deep acceptors' levels were checked, which were 0.06 and 0.13 eV deeper than measured; it binds localised holes less deeply than our study in r²SCAN, by up to 2 eV in the widest gaps."}, "notes": ["Charges from +1 to −1 were calculated, in a supercell of 60 atoms whose images lie 10.0 Å apart. There, at one mean-value k-point, away from Γ, VASP relaxed eight defect structures with PBEsol, and then, with r²SCAN, the best at each charge that the defect held. A relaxation stops, often at its first step in the second functional, once it is predicted to gain under 4 meV more in the first or 8 meV in the second, and that gain is counted. One that runs out of steps may have up to 50 meV left. The size correction (after Kumagai and Oba) uses a static permittivity of 9.3 to 10.9 by axis.", "Only the nearest neighbours are listed, so longer bonds may be left out.", "In such a compound of W, HSE06's gap may be too wide as well as too narrow, and the levels' depths err with it.", "The remaining notes are on the crystal's structure and ground state.", "In a wide-gap oxide of Ti, V, Nb, Ta, Mo or W, the gap in r²SCAN is typically 0 to 15% below the measured edge of absorption, by our tests."], "values": {"host_band_gap_eV": 5.68, "stable_charges": [0, -1], "further_charges_may_be_stable": true, "transition_levels": [{"charges": "0/-1", "above_valence_band_eV": 0.67, "below_conduction_band_eV": 5.02}]}, "structure": {"origin_choice": 2, "cell": {"a": 5.243, "c": 11.341}, "sites": [["Ca", "4a", 0, 0.25, 0.125], ["W", "4b", 0, 0.25, 0.625], ["O", "16f", 0.1535, 0.0087, 0.711]], "relaxed_in": "r²SCAN", "starting_structure": "a calculated one from the Materials Project"}, "ground_state": {"method": "r²SCAN", "program": "our DFT code", "energy_above_hull_meV_per_atom": 0, "magnetic_order": "none"}, "notes_on_the_results": {"notes": ["VASP then ran HSE06 on two of the defect's structures and on the perfect cell, with the atoms held. Those are the states that were stable in r²SCAN or might become so, and the hybrid hasn't tested any other charge. The valence-band top is the perfect cell's highest level, moved by r²SCAN's step from its k-point to the true top, and the gap of 5.7 eV is HSE06's by our DFT code. These values leave out spin–orbit coupling, which narrows the ground state's gap by 0.04 eV.", "As the Fermi level rises through the gap, the defect's charge goes from 0 to −1. (0/−1) lies 0.67 eV above the valence-band top and 5.02 eV below the conduction-band bottom. No positive state was found to be stable in the gap (but no starting structure put a second hole into the first one's distortion).", "Counting from the valence-band top, the study from r²SCAN's energies, in the same gap, has (0/−1) at 0.91 eV. That study's energy at a charge of 0 isn't plain r²SCAN's, whose self-interaction tends to spread a carrier. The trapped hole's energy is taken from its orbital, as calculated in the same structure without that carrier.", "At a charge of −1, it has 5 O at 2.08 to 2.61 Å, where Ca had 8 O at 2.44 to 2.47 Å, and lies 0.4 Å off the site. At a charge of 0, with one unpaired electron and 76% of the atoms' spin on two O, it has 4 O at 2.01 to 2.36 Å, where Ca had 8 O at 2.44 to 2.47 Å, and lies 0.6 Å off the site.", "With self-interaction taken out, the study in r²SCAN traps a hole 0.91 eV from the valence-band top, at a charge of 0. Methods can differ by half an eV or more on such a carrier, even on one structure.", "The remaining notes are on the crystal's structure and ground state.", "The crystal's relaxation began in space group C2/c with 12 atoms in the primitive cell, and ended within 0.03 Å of the higher symmetry of space group I4_1/a.", "An estimate puts this formula's other structure higher. It rests on a stored DFT result in our DFT code's r²SCAN+rVV10, shifted by a fit to the scale of our DFT code's r²SCAN. Only the shift depends on a structure that a learned potential relaxed."]}, "run_times": {"this_property": ["Our DFT code, r²SCAN single point, 2 runs (12 atoms): 8 s (60 k-points) and 14 s (245 k-points) on 4 vCPUs (AMD EPYC).", "Our DFT code, HSE06 single point with band energies (12 atoms, 32 k-points, bands at 2 k-points): 32 s on 16 vCPUs (AMD EPYC).", "Our DFT code, r²SCAN single point with band energies (12 atoms, 128 k-points, bands at 4 k-points): 10 s on 4 vCPUs (AMD EPYC).", "Our DFT code, r²SCAN DFPT Γ-point phonons, permittivity and Born charges with their ground state (12 atoms, 60 k-points, 60-point k-mesh for the density and further k-points of its own for the field's response): 18 s on 16 vCPUs (AMD EPYC).", "pydefect, finite-size charge corrections, 17 runs: 1 to 3 s each on 4 vCPUs (AMD EPYC), summing to 36 s.", "Its runs, timed or not, include those on the perfect crystal, and the semilocal search for the defect's structures."]}}